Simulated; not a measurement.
{"formula": "AgIn3Te4", "space_group": "P-4m2", "property": "lattice thermal conductivity", "of": {"temperature_K": 300}, "method": {"name": "harmonic phonons by finite displacements in r²SCAN+rVV10", "program": "Our DFT code for the forces and phonopy 4.13 for the interpolation, with our own scripts for the force constants and sums", "known_error": "In our tests of r²SCAN, 11 of 136 crystals with a measured structure had an imaginary mode, and in 7 crystals whose lowest mode was at 20i to 73i cm⁻¹, VASP's lay within 9 cm⁻¹ of it."}, "notes": ["The values leave out spin–orbit coupling.", "The remaining notes are on the crystal's structure and ground state.", "r²SCAN+rVV10 puts Cu's and Ag's filled d levels too high, so such a compound's gap is typically 0.6 to 1.1 eV too narrow, and can close.", "With spin–orbit coupling a gap in r²SCAN+rVV10 is usually too narrow, so it needn't be nearer the real one than the gap without."], "caution": "Some of these results are doubtful; see the notes after them.", "values": {"conductivity_W_per_m_K": null}, "structure": {"cell": {"a": 4.473, "c": 14.906}, "sites": [["Ag", "1a", 0, 0, 0], ["In", "1d", 0, 0, 0.5], ["In", "2f", 0.5, 0.5, 0.2228], ["Te", "2g", 0, 0.5, 0.1083], ["Te", "2g", 0, 0.5, 0.6628]], "relaxed_in": "r²SCAN+rVV10", "starting_structure": "a calculated one from the Alexandria database"}, "ground_state": {"method": "r²SCAN+rVV10", "program": "our DFT code", "energy_above_hull_meV_per_atom": 134, "magnetic_order": "none"}, "notes_on_the_results": {"notes": ["No conductivity was calculated, since the Boltzmann equation needs every phonon to be real.", "With so small a gap the electrons are smeared by 0.15 eV, as a metal's are, which can put some of them across it.", "There are imaginary modes at 4 of the 6 wavevectors that were calculated. The lowest calculated mode is 24i cm⁻¹ at R. It has 52% of its kinetic energy on In and 46% on Te. In moves furthest. So the crystal would probably distort at 0 K, unless zero-point motion prevents it. Heat can make such a structure stable, which harmonic phonons can't show."]}, "run_times": {"this_property": ["Our DFT code, r²SCAN+rVV10 single point (8 atoms, 288 k-points): 51 s on 4 vCPUs (Intel Xeon).", "Our DFT code, r²SCAN+rVV10 single point, 75 runs: from 14 s (8 atoms, 288 k-points) to 5.2 min (16 atoms, 400 k-points) on 16 vCPUs, summing to 97 min.", "phonopy, phonon spectrum and thermal properties from given force constants (8 atoms): 2 s on 4 vCPUs (Intel Xeon).", "phonopy, phonon density of states from given force constants (8 atoms): 1 s on 4 vCPUs (Intel Xeon).", "Together these used 26 vCPU-hours."]}}